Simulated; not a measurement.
{"formula": "Ti2FeCoIr2Ga2", "space_group": "P-4m2", "property": "orbital make-up of the electronic states", "method": {"name": "r²SCAN, with Löwdin's projections of the states", "program": "our DFT code", "known_error": "In our tests on 61 crystals, our DFT code and VASP agreed within 0.05 eV on a centre and 1 point on a share nine times in ten, but another choice of orbitals often changes a share by 10 to 60% of itself, and typically moves a centre by 0.1 eV, or by 0.3 for an early metal's d and 0.7 for a metal's p."}, "notes": ["Our DFT code projects the states on free atoms' orbitals, made orthogonal by Löwdin's method, and our own script averages over energy, so counts and shares are approximate.", "A shell's centre is the mean energy of the middle 80% of its filled states, over all its element's atoms, and its marks are the means around their 10% and 90% points. Its count includes its share of the bonds, so a formally empty shell has one too.", "Energies are from the Fermi level, and states are counted down to −12 eV, or −17 for Ti 3d, Ga 4s and Ga 4p. A shell may have gaps between its marks, so its centre is a mean and needn't be a level. Weight in a distant band can pull a mark far out, and the centre too.", "Densities of states are of both spins, and are converged to about 5%, except beside narrow peaks and in dips. Those at the Fermi level are averaged over about 0.1 eV, so beside a steep edge they take in its tail.", "The rest of the states lies in shells that aren't named, such as most elements' outer s, or in no orbital, as between the atoms. Most metals' empty p shells aren't projected on, so their neighbours' counts and shares take in part of that weight.", "These states are calculated without spin–orbit coupling, which would split Ir 5d.", "The remaining notes are on the crystal's structure and ground state.", "r²SCAN puts the magnetic metals Cr, Fe and Co too low in energy beside many of their compounds, so one that has been made can seem unstable, most of all where that element is among its competing phases.", "r²SCAN can give a metal moments that are too large, or that the real one lacks, and can choose the wrong order."], "values": {"filled_shells": {"Ti 3d": {"electrons_per_atom": 2.9, "centre_eV": -2.89, "lower_mark_eV": -5.7, "upper_mark_eV": -1.1}, "Fe 3d": {"electrons_per_atom": 7.0, "centre_eV": -1.74, "lower_mark_eV": -3.7, "upper_mark_eV": -1.0}, "Co 3d": {"electrons_per_atom": 7.8, "centre_eV": -2.31, "lower_mark_eV": -4.2, "upper_mark_eV": -1.1}, "Ir 5d": {"electrons_per_atom": 8.0, "centre_eV": -3.73, "lower_mark_eV": -5.5, "upper_mark_eV": -1.8}, "Ga 4s": {"electrons_per_atom": 1.2, "centre_eV": -8.06, "lower_mark_eV": -9.7, "upper_mark_eV": -3.1}, "Ga 4p": {"electrons_per_atom": 2.6, "centre_eV": -4.21, "lower_mark_eV": -6.6, "upper_mark_eV": -1.4}}, "states_at_the_fermi_level_per_eV_per_atom": 0.18, "mean_states_per_eV_per_atom_in_ranges_from_the_fermi_level": {"−1.5 to 0 eV": 0.7, "−0.3 to 0 eV": 0.16, "0 to 0.3 eV": 0.17, "0 to 1.5 eV": 0.72}, "shares_at_the_fermi_level_percent": {"Ti 3d": 30, "Ir 5d": 17, "Co 3d": 16, "Fe 3d": 15, "Ga 4p": 13, "Ga 4s": 1, "the rest": 8}, "states_at_the_fermi_level_per_eV_per_atom_of_its_element": {"Ti 3d": 0.21, "Fe 3d": 0.21, "Co 3d": 0.22, "Ir 5d": 0.12, "Ga 4s": 0.009, "Ga 4p": 0.095}}, "structure": {"cell": {"a": 4.227, "c": 5.985}, "sites": [["Ti", "2g", 0, 0.5, 0.2488], ["Fe", "1a", 0, 0, 0], ["Co", "1c", 0.5, 0.5, 0.5], ["Ir", "1b", 0.5, 0.5, 0], ["Ir", "1d", 0, 0, 0.5], ["Ga", "2g", 0, 0.5, 0.7488]], "relaxed_in": "r²SCAN", "starting_structure": "a calculated one from the Open Quantum Materials Database"}, "ground_state": {"method": "r²SCAN", "program": "our DFT code", "energy_above_hull_meV_per_atom": 41, "magnetic_order": "antiferromagnetic"}, "notes_on_the_results": {"notes": ["Within 1.5 eV of the Fermi level the density of states, per eV and atom and averaged over about 0.1 eV, is highest (1.72) at −1.40 eV. It stays above half of that from −2.68 to −0.93 eV, which reaches beyond those 1.5 eV. Within 1.5 eV of the Fermi level it is lowest (0.14) at −0.25 eV."]}, "run_times": {"this_property": ["Our DFT code, r²SCAN single point with density of states (32 atoms, 150 k-points, 704-point k-mesh for the density of states, spin-polarised): 5.1 min on 16 vCPUs (AMD EPYC)."]}}